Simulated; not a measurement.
{"material": "amorphous Hf₄₆Al₂₅Zr₁₇Si₁₂ oxide", "family": "amorphous high-κ oxides", "design": {"base": "Hf", "second": "Zr", "second_percent": 17, "third": "Si", "third_percent": 12, "fourth": "Al", "fourth_percent": 25, "nitrogen": 0}, "nominal_atomic_percent": {"Al": 8.7, "Hf": 16.0, "O": 65.22, "Si": 4.17, "Zr": 5.91}, "method": "One cell of this glass, which learned potentials quenched from the melt and DFT then relaxed. One cell's values scatter about the glass's. Springs kept the hot anions from pairing. So fast a quench leaves more disorder than a real glass has, and the composition may really crystallise or unmix. VASP then calculated the cells in r²SCAN+rVV10 at one k-point, without spin. A cell counts as relaxed if no force is over 0.15 eV/Å. A learned potential proposes how the ions follow a strain or a field, and directions in which it slides are pinned. That can leave one cell's modulus a fifth too high. The moduli are Voigt's averages, an upper bound. Neighbours are counted within 1.32 times the cation's usual distance to its three nearest anions, and their means are over the cations. The mean bond length averages each kind of bond's median. The formation energy is from the elements' crystals and molecules, whose runs had their own cutoff and k-meshes, with no correction. The electrons' responses are plain r²SCAN's. The spectrum is of independent electrons on a finer mesh, with the empty bands raised by HSE06's shift. Tauc's line is fitted where α is 30,000 to 200,000 per cm, and no gap is given where it ends well below the cells' lowest transitions. The index is at 633 nm, from ε∞ in a finite field, with that spectrum's dispersion.", "check_against_measurements": {"summary": "Against measurements on dense films and bulk glasses of oxides and oxynitrides, this method's mean error, and its root-mean-square error in a change, were: density 1% low and 5% (45 cases); Young's modulus 18% low and 21% (29 cases); index 1% high and 3% (34 cases); dielectric constant κ 3% low and 37% (76 cases); Tauc gap 13% low and 23% (31 cases, and 1 with no value). Over amorphous materials of all sorts, they were 1% high and 2% for 50 bond lengths, and 1% high and 13% for 53 coordination numbers. No formation energy or thermal conductivity was compared.", "properties": {"density": {"bar": "met", "least_change_taken_as_resolved": "12%"}, "Young's modulus": {"bar": "missed, with an error in a change of 21% (23% among films), against a bar of 11% and 64% for predicting no change", "least_change_taken_as_resolved": "26%"}, "refractive index": {"bar": "missed, with an error in a change of 4.1% among films, against a bar of 3.5% and 19% for predicting no change", "least_change_taken_as_resolved": "7%"}, "dielectric constant κ": {"bar": "missed, with an error in a change of 37% (45% among films), against a bar of 15% and 90% for predicting no change", "least_change_taken_as_resolved": "57%"}, "Tauc gap": {"bar": "missed, with an error in a change of 23%, against a bar of 9% and 39% for predicting no change", "least_change_taken_as_resolved": "26%"}, "mean bond length": {"bar": "missed, with an error in a change of 2.7% among films, against a bar of 2% and 22% for predicting no change", "least_change_taken_as_resolved": "4%"}, "mean coordination number": {"bar": "missed, with an error in a change of 13% (15% among films), against a bar of 10% and 69% for predicting no change", "least_change_taken_as_resolved": "17%"}}}, "atoms_in_the_cell": {"Al": 8, "Hf": 16, "O": 64, "Si": 4, "Zr": 6}, "density_g_per_cm3": 7.004, "youngs_modulus_gpa": 150.962, "mean_coordination": 5.824, "mean_bond_length_angstrom": 2.031, "formation_energy_ev_per_atom": -3.505, "static_dielectric_constant": 16.964, "refractive_index": 2.006, "tauc_gap_ev": 5.382, "bulk_modulus_gpa": 115.721, "shear_modulus_gpa": 58.851, "electronic_dielectric_constant": 3.917, "hse06_gap_between_levels_at_gamma_ev": 5.045, "failures": [], "structure_from_the_learned_potential": {"cubic_cell_side_angstrom": 10.414, "positions_angstrom": {"Al": [[8.68, 1.725, 1.895], [8.524, 7.113, 9.895], [5.322, 1.792, 6.402], [3.396, 8.847, 0.417], [8.147, 4.952, 1.213], [9.684, 9.887, 9.012], [7.184, 5.024, 8.501], [4.349, 3.78, 8.302]], "Hf": [[8.206, 3.712, 5.121], [6.674, 9.247, 1.405], [8.907, 0.602, 6.336], [1.455, 4.967, 6.413], [1.433, 8.919, 6.327], [0.021, 5.447, 3.408], [3.212, 7.136, 8.287], [0.631, 7.567, 0.987], [4.891, 3.603, 3.102], [6.292, 9.59, 8.537], [5.133, 5.282, 6.001], [5.889, 8.518, 5.623], [6.651, 0.992, 3.992], [6.666, 6.4, 3.167], [0.883, 1.812, 4.276], [8.634, 6.827, 6.473]], "O": [[10.401, 7.437, 3.029], [1.908, 2.977, 5.8], [2.465, 0.238, 0.804], [4.657, 9.815, 1.411], [9.487, 6.183, 0.745], [8.044, 2.456, 3.45], [2.394, 0.9, 3.387], [8.455, 5.224, 3.016], [5.397, 9.717, 3.926], [1.475, 6.901, 7.15], [3.822, 4.71, 4.532], [5.548, 10.319, 6.731], [9.823, 8.31, 9.796], [2.047, 8.012, 10.023], [2.665, 8.467, 4.633], [3.215, 5.698, 9.948], [2.859, 8.98, 7.639], [1.984, 0.516, 5.922], [8.649, 6.199, 8.378], [7.403, 7.229, 4.893], [6.323, 4.744, 1.791], [7.143, 8.143, 7.23], [1.576, 5.951, 4.624], [7.844, 7.991, 2.484], [1.485, 5.75, 1.905], [10.355, 9.932, 7.379], [9.357, 2.413, 8.784], [7.322, 5.074, 6.635], [7.184, 1.899, 5.9], [0.124, 0.499, 10.083], [7.884, 1.154, 0.325], [9.92, 8.084, 5.553], [7.94, 0.074, 2.544], [8.689, 3.333, 0.834], [5.416, 3.507, 6.905], [9.659, 5.204, 5.445], [0.469, 3.557, 3.469], [7.24, 5.837, 10.272], [7.061, 3.364, 9.134], [5.005, 7.001, 4.26], [3.813, 1.911, 7.419], [3.315, 2.891, 1.965], [5.67, 7.423, 1.661], [3.291, 4.95, 7.305], [4.025, 5.345, 2.02], [0.456, 4.346, 7.966], [0.983, 3.341, 10.32], [8.09, 0.064, 8.244], [5.668, 1.819, 2.159], [1.409, 1.896, 8.176], [5.388, 0.53, 9.649], [5.402, 5.331, 8.656], [9.658, 2.387, 5.771], [0.054, 1.452, 2.1], [0.327, 9.416, 1.832], [6.342, 4.575, 4.393], [7.308, 8.561, 10.086], [4.702, 7.198, 6.747], [4.628, 8.036, 9.682], [2.857, 8.102, 2.034], [3.983, 3.158, 9.913], [4.988, 2.032, 4.62], [7.708, 9.891, 5.092], [10.142, 0.147, 4.618]], "Si": [[0.45, 3.001, 8.843], [8.163, 2.494, 9.88], [2.316, 1.769, 6.865], [0.803, 0.384, 1.092]], "Zr": [[3.091, 6.529, 3.482], [3.43, 9.728, 3.267], [2.466, 4.288, 0.775], [4.316, 1.466, 0.663], [9.287, 8.946, 3.695], [5.158, 6.017, 0.292]]}}, "structure_relaxed_by_dft": {"cubic_cell_side_angstrom": 10.408, "positions_angstrom": {"Al": [[8.67, 1.71, 1.891], [8.51, 7.102, 9.908], [5.32, 1.789, 6.403], [3.387, 8.859, 0.415], [8.131, 4.926, 1.225], [9.663, 9.88, 9.008], [7.182, 5.017, 8.493], [4.345, 3.782, 8.295]], "Hf": [[8.206, 3.721, 5.094], [6.658, 9.24, 1.419], [8.906, 0.613, 6.335], [1.453, 4.964, 6.387], [1.434, 8.909, 6.328], [0.023, 5.45, 3.388], [3.206, 7.133, 8.284], [0.63, 7.568, 0.984], [4.878, 3.595, 3.111], [6.277, 9.571, 8.537], [5.137, 5.287, 6.01], [5.909, 8.512, 5.615], [6.654, 0.992, 3.997], [6.663, 6.393, 3.176], [0.886, 1.811, 4.268], [8.645, 6.825, 6.477]], "O": [[10.396, 7.438, 3.024], [1.919, 2.979, 5.8], [2.458, 0.253, 0.759], [4.646, 9.824, 1.413], [9.463, 6.172, 0.781], [8.043, 2.447, 3.439], [2.393, 0.885, 3.369], [8.444, 5.18, 3.047], [5.439, 9.68, 3.894], [1.474, 6.899, 7.14], [3.814, 4.717, 4.536], [5.547, 10.312, 6.714], [9.807, 8.303, 9.801], [2.049, 8.007, 10.021], [2.693, 8.453, 4.649], [3.216, 5.712, 9.95], [2.851, 8.986, 7.649], [1.977, 0.515, 5.918], [8.643, 6.193, 8.383], [7.426, 7.223, 4.889], [6.321, 4.742, 1.794], [7.15, 8.138, 7.228], [1.574, 5.959, 4.609], [7.836, 7.979, 2.479], [1.492, 5.767, 1.896], [10.345, 9.925, 7.379], [9.331, 2.421, 8.765], [7.324, 5.076, 6.624], [7.179, 1.906, 5.889], [0.099, 0.51, 10.075], [7.864, 1.131, 0.326], [9.924, 8.082, 5.551], [7.939, 0.067, 2.549], [8.674, 3.312, 0.827], [5.412, 3.506, 6.894], [9.668, 5.211, 5.438], [0.513, 3.568, 3.459], [7.232, 5.815, 10.267], [7.029, 3.353, 9.131], [5.021, 6.985, 4.273], [3.815, 1.91, 7.429], [3.314, 2.888, 1.963], [5.652, 7.422, 1.673], [3.287, 4.955, 7.307], [4.029, 5.331, 2.019], [0.452, 4.351, 7.946], [0.968, 3.356, 10.312], [8.078, 0.064, 8.242], [5.67, 1.821, 2.164], [1.394, 1.898, 8.165], [5.38, 0.531, 9.634], [5.399, 5.337, 8.633], [9.662, 2.396, 5.746], [0.054, 1.457, 2.1], [0.341, 9.418, 1.828], [6.328, 4.556, 4.389], [7.297, 8.544, 10.091], [4.709, 7.207, 6.752], [4.628, 8.048, 9.677], [2.86, 8.114, 2.038], [3.979, 3.178, 9.914], [4.974, 2.011, 4.618], [7.71, 9.882, 5.102], [10.134, 0.149, 4.618]], "Si": [[0.435, 3.009, 8.831], [8.136, 2.474, 9.869], [2.319, 1.766, 6.866], [0.802, 0.394, 1.081]], "Zr": [[3.096, 6.526, 3.479], [3.448, 9.719, 3.287], [2.462, 4.288, 0.778], [4.313, 1.467, 0.664], [9.278, 8.939, 3.696], [5.161, 6.018, 0.292]]}}, "run_times": ["melt and quench on the learned potential PET-MAD-S 1.6 (with VASP's single points, to correct its pressure), 6 runs (98 to 103 atoms): 3,872 to 7,286 s each on 4 vCPUs (AMD EPYC, Intel Xeon).", "r²SCAN+rVV10 relaxation in VASP, 6 runs (98 to 103 atoms): 257 to 1,205 s each on 16 vCPUs (AMD EPYC, Intel Xeon).", "r²SCAN response to a field in VASP, 4 runs (98 to 103 atoms): 823 to 3,344 s each on 16 vCPUs (AMD EPYC, Intel Xeon).", "r²SCAN+rVV10 force constants in VASP, 4 runs (98 to 103 atoms): 461 to 720 s each on 16 vCPUs (AMD EPYC).", "r²SCAN+rVV10 elastic constants in VASP, 6 runs (98 to 103 atoms): 786 to 987 s each on 16 vCPUs (AMD EPYC, Intel Xeon).", "HSE06 levels in VASP, 4 runs (98 to 103 atoms): 192 to 274 s each on 16 vCPUs (AMD EPYC, Intel Xeon).", "r²SCAN optical spectrum in VASP, 4 runs (98 to 103 atoms): 410 to 1,017 s each on 16 vCPUs (AMD EPYC, Intel Xeon)."]}